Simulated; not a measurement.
{"formula": "Zr2Ag2Al", "space_group": "Cmmm", "property": "optical response and colour of a metal", "method": {"name": "r²SCAN", "program": "dft", "known_error": "In our tests on 21 metals, its reflectance near 633 nm missed the measured one by 4 percentage points in the median, but by 19 to 28 in copper, TiN and AuAl₂, and in an earlier test by 38 in VN."}, "notes": ["The spectrum is that of independent particles, without local fields or spin–orbit coupling. The free electrons' damping isn't calculated, but taken as 0.1 eV. The transitions between bands are smeared by 0.1 eV, and their lifetimes, which would smooth peaks and dips, are left out.", "A reflectance is a flat surface's at normal incidence, and the colour is that of its mirror reflection in daylight. They and ε are means over polarisations. The film is free-standing and has that mean ε, and the sunlight is AM1.5G. The sphere is far smaller than the wavelength, and a value for a range is a mean over photon energy. The dip is the lowest clear local minimum from 390 to 750 nm, and its place is only rough.", "r²SCAN puts the filled d bands of Ag too high, so any transitions from them begin too low, in a true metal by some tenths of an eV.", "The lowest plasmon is taken as the first energy at which ε₁ rises through zero with an ε₂ under 2, or under 5 if that zero is sharp. The strongest peak of energy loss can lie far higher. Over 8 eV ε₁ often grazes zero, so the plasmon can be many eV wide, and another zero could have counted. Its energy hasn't been tested against measurement."], "structure": {"cell": {"a": 3.031, "b": 21.492, "c": 3.003}, "sites": [["Zr", "4i", 0, 0.094, 0], ["Ag", "4j", 0, 0.305, 0.5], ["Al", "2c", 0.5, 0, 0.5]], "relaxed_in": "r²SCAN", "starting_structure": "a calculated one from the Alexandria database"}, "values": {"unscreened_plasma_energy_of_free_electrons_eV": 3.97, "least_unscreened_plasma_energy_over_polarisations_eV": 2.33, "polarisation_of_plasmon_and_onset": "along a", "lowest_plasmon_eV": 12.81, "interband_onset_eV": null, "reflectance_percent": {"450 nm": 56, "550 nm": 54, "633 nm": 57, "650 nm": 57}, "permittivity_at_633_nm": {"ε1": -1.9, "ε2": 22}, "dip_in_reflectance": {"wavelength_nm": 570, "reflectance_percent": 53}, "interband_ε2": {"0.5 eV": 63, "0.75 eV": 36, "1 eV": 31, "1.25 eV": 30, "1.5 eV": 26, "2 eV": 21, "3 eV": 13, "5 eV": 7.3}, "plasmonic_quality_−ε1/ε2_at_633_nm": 0.09, "colour_CIELAB": {"L*": 79, "a*": 0, "b*": -1, "C*": 1}, "sunlight_absorbed_by_an_opaque_piece_percent": 41, "daylight_through_a_10_nm_film_percent": 21, "width_of_hyperbolic_range_eV": 0.0, "absorption_of_a_small_sphere_in_water_um2_per_um3": {"400 to 700 nm": 15, "700 to 1350 nm": 5.0}, "mean_interband_ε2_from_800_to_2500_nm": 35}, "ground_state": {"method": "r²SCAN", "program": "dft", "energy_above_hull_meV_per_atom": 92, "magnetic_order": "none"}, "notes_on_the_results": {"notes": ["The free electrons' plasma energy is 3.97 eV (4.8 along a, 2.3 along b and 4.3 along c). The plasmon is given for light polarised along a, where the crystal conducts best. That polarisation's ε₁ first rises through zero at 2.21 eV, but with an ε₂ of 17 that is too damped to count as a plasmon. The lowest zero that is sharp, or has little loss, is the plasmon at 12.81 eV.", "For light polarised along a, the ε₂ of the transitions between bands is already over 1 at 0.3 eV, the lowest energy that is looked at, so no onset is given. A clear window, in which it stays under 1 just above the plasmon, is looked for only where the plasmon lies under 5 eV.", "At 633 nm, by axis, ε is −1.3 + 19i along a, 1.3 + 25i along b and −5.5 + 21i along c. Depending on the polarisation, it reflects 54% along a, 57% along b and 60% along c, a contrast of 5 points by the unrounded values.", "The absorption of a small sphere of it in water has no strong, clear peak between 0.5 and 5 eV, but rises to 65 μm² per μm³ by 5 eV. The sphere's plasmon needs ε₁ near −3.5 and a small ε₂.", "From 0.3 eV, the lowest energy that is looked at, to 2.41 eV, ε₁ is negative for one polarisation and positive for another, and that is the widest of several such stretches. But to count as hyperbolic it has to be larger in size than ε₂ in both, and no such range is 0.05 eV wide. Within that stretch it comes nearest at 0.88 eV, where ε is −29 + 37i along a, 19 + 29i along b and −6.7 + 35i along c."]}, "run_times": {"this_property": ["r²SCAN single point with independent-particle optics (5 atoms, 630 k-points, 315-point k-mesh for the optics, 74 bands, k·p interpolation between the k-points): 70 s on 4 vCPUs (AMD EPYC)."]}}